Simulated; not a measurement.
{"formula": "Ca2ScGaSe5", "space_group": "Cmc2_1", "property": "orbital make-up of the electronic states", "method": {"name": "r²SCAN, with Löwdin's projections of the states", "program": "our DFT code", "known_error": "In our tests on 61 crystals, our DFT code and VASP agreed within 0.05 eV on a centre and 1 point on a share nine times in ten, but another choice of orbitals often changes a share by 10 to 60% of itself, and typically moves a centre by 0.1 eV, or by 0.3 for an early metal's d and 0.7 for a metal's p."}, "notes": ["Our DFT code projects the states on free atoms' orbitals, made orthogonal by Löwdin's method, and our own script averages over energy, so counts and shares are approximate.", "A shell's centre is the mean energy of the middle 80% of its filled states, over all its element's atoms, and its marks are the means around their 10% and 90% points. Its count includes its share of the bonds, so a formally empty shell has one too.", "Energies are from the valence-band top, and states are counted down to −17 eV. A shell may have gaps between its marks, so its centre is a mean and needn't be a level. Weight in a distant band can pull a mark far out, and the centre too.", "The shares of the highest filled and the lowest empty state are means over any states that are degenerate with them. Those within 0.3 eV can differ, since a flatter band nearby can outweigh that state.", "The rest of the states lies in shells that aren't named, such as most elements' outer s, or in no orbital, as between the atoms. Most metals' empty p shells aren't projected on, so their neighbours' counts and shares take in part of that weight.", "The empty d shell of Ca is projected on for the shares, and not for the counts.", "The d shells of Ca and Sc are wide enough to take in part of the neighbours' states, so their weight in the filled states can be too high.", "These states are calculated without spin–orbit coupling, which would split Se 4p.", "The remaining notes are on the crystal's structure and ground state.", "The gap in r²SCAN is typically 20 to 30% too narrow, by our tests."], "values": {"filled_shells": {"Sc 3d": {"electrons_per_atom": 1.6, "centre_eV": null, "lower_mark_eV": null, "upper_mark_eV": -1.0}, "Ga 4s": {"electrons_per_atom": 1.0, "centre_eV": -7.37, "lower_mark_eV": -13.4, "upper_mark_eV": -4.4}, "Ga 4p": {"electrons_per_atom": 1.8, "centre_eV": null, "lower_mark_eV": null, "upper_mark_eV": -1.8}, "Se 4p": {"electrons_per_atom": 4.9, "centre_eV": -2.06, "lower_mark_eV": -4.0, "upper_mark_eV": -0.7}}, "shares_within_0.3_eV_of_the_valence_band_top_percent": {"Se 4p": 91, "Sc 3d": 3, "Ca 3d": 2, "Ga 4p": 1, "the rest": 2}, "shares_within_0.3_eV_of_the_conduction_band_bottom_percent": {"Sc 3d": 65, "Ca 3d": 14, "Se 4p": 8, "Ga 4s": 4, "Ga 4p": 1, "the rest": 8}, "shares_of_the_highest_filled_state_percent": {"Se 4p": 92, "Sc 3d": 2, "Ca 3d": 2, "Ga 4p": 1, "the rest": 3}, "shares_of_the_lowest_empty_state_percent": {"Sc 3d": 62, "Ca 3d": 21, "Se 4p": 5, "Ga 4s": 4, "the rest": 8}}, "structure": {"cell": {"a": 3.924, "b": 17.769, "c": 12.481}, "sites": [["Ca", "4a", 0, 0.1169, 0], ["Ca", "4a", 0, 0.1285, 0.3555], ["Sc", "4a", 0, 0.209, 0.6496], ["Ga", "4a", 0, 0.441, 0.2432], ["Se", "4a", 0, 0.0479, 0.6297], ["Se", "4a", 0, 0.2899, 0.0036], ["Se", "4a", 0, 0.3104, 0.3045], ["Se", "4a", 0, 0.3559, 0.673], ["Se", "4a", 0, 0.4973, 0.9082]], "relaxed_in": "r²SCAN", "starting_structure": "a calculated one from the Alexandria database"}, "ground_state": {"method": "r²SCAN", "program": "our DFT code", "energy_above_hull_meV_per_atom": 36, "magnetic_order": "none"}, "notes_on_the_results": {"notes": ["Part of Sc 3d lies far down, among the s bands, which pull its lower mark down to −8.2 eV, and can pull its centre too, which comes out at −2.24 eV, so neither is given as a value.", "Part of Ga 4p lies far down, among the s bands, which pull its lower mark down to −12.7 eV, and can pull its centre too, which comes out at −5.90 eV, so neither is given as a value."]}, "run_times": {"this_property": ["Our DFT code, r²SCAN single point with density of states, 2 runs (18 atoms, 147 k-points, 1,125-point k-mesh for the density of states): 2.7 to 3.0 min each on 16 vCPUs (AMD EPYC).", "Of these, the runs added for the analysis of the shells (methods run: r²SCAN) used 48 vCPU-minutes.", "Of these, the runs added for the analysis of the band edges (methods run: r²SCAN) used 44 vCPU-minutes.", "A calculation may also rest on runs that weren't added for it."]}}